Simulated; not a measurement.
{"formula": "Mg14CdZnO16", "space_group": "P4/mmm", "property": "spin–orbit splittings at the band edges", "method": {"name": "r²SCAN with spin–orbit coupling", "program": "dft", "known_error": "In our tests on 11 semiconductors with no atom heavier than tellurium, r²SCAN's split-off energies were typically 5% under the measured ones (in Carrier and Wei, arXiv:cond-mat/0403409), while its gaps are usually too narrow, and its spin splittings have had only one test against measurement (Sakano et al., arXiv:1205.3005)."}, "notes": ["The bands, and so the gap, were made self-consistent with spin–orbit coupling, with no atom moved.", "The crystal has an inversion, which with time reversal keeps every level twofold, so no band's spins are split.", "But for a few atoms, the crystal's cell is nearly 16 copies of a smaller one. The smaller cell's bands and phonon branches are folded into this one's zone, so a gap may be direct, or a state or mode lie at Γ, only by that folding.", "The remaining notes are on the crystal's structure and ground state.", "The gap in r²SCAN is typically 20 to 30% too narrow, by our tests."], "structure": {"cell": {"a": 8.503, "c": 4.259}, "sites": [["Mg", "2e", 0, 0.5, 0.5], ["Mg", "4k", 0.2526, 0.2526, 0.5], ["Mg", "4l", 0.2554, 0, 0], ["Mg", "4n", 0.2507, 0.5, 0], ["Cd", "1b", 0, 0, 0.5], ["Zn", "1d", 0.5, 0.5, 0.5], ["O", "1a", 0, 0, 0], ["O", "1c", 0.5, 0.5, 0], ["O", "2f", 0, 0.5, 0], ["O", "4j", 0.2499, 0.2499, 0], ["O", "4m", 0.265, 0, 0.5], ["O", "4o", 0.2495, 0.5, 0.5]], "relaxed_in": "r²SCAN", "starting_structure": "a calculated one from the Materials Project"}, "values": {"r²SCAN_gap_without_the_coupling_eV": 3.64, "r²SCAN_gap_with_the_coupling_eV": 3.63, "valence_top_at": "Z", "conduction_bottom_at": "Γ", "valence_spin_splitting_meV": 0, "valence_spin_splitting_coefficient_α_eV_Å": 0, "conduction_spin_splitting_meV": 0, "conduction_spin_splitting_coefficient_α_eV_Å": 0}, "ground_state": {"method": "r²SCAN", "program": "dft", "energy_above_hull_meV_per_atom": 37, "magnetic_order": "none"}, "notes_on_the_results": {"notes": ["Without the coupling, neither edge is a threefold level that lies clear of the other bands, so no split-off energy is given."]}, "run_times": {"this_property": ["r²SCAN+SOC single point with band energies (32 atoms, 32 k-points, with a search for the band edges over many further k-points): 25 s on 16 vCPUs (AMD EPYC)."]}}